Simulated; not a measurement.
{"formula": "LaNi5", "space_group": "P6/mmm", "property": "the elastic constants, and the bulk, shear and Young's moduli, in a hybrid", "method": {"name": "small strains in a hybrid, starting from the crystal as relaxed in r²SCANh", "program": "dft", "run_in": "r²SCANh", "in_general": "The crystal is strained slightly along each independent direction, in the hybrid that relaxed it and its own magnetic order. Each cell's atoms are relaxed on a coarse k-mesh, and r²SCAN's change of stress on a fine one corrects for that, except in a magnetic or correlated insulator, or where a strain nearly closes r²SCAN's gap. The moduli are Hill's means at 0 K. The DFT code relaxes the crystal and each strained cell's atoms, and gives the stresses. Our own scripts combine them and fit the constants.", "caveats": ["Those differ slightly, which adds to the error of any difference between the runs, and can by itself fail a check."]}, "caution": "Some of these results are doubtful; see the notes after them.", "structure": {"cell": {"a": 4.968, "c": 3.931}, "sites": [["La", "1a", 0, 0, 0], ["Ni", "2c", "1/3", "2/3", 0], ["Ni", "3g", 0.5, 0, 0.5]], "relaxed_in": "r²SCANh", "starting_structure": "a measured one from the Crystallography Open Database"}, "values": {"bulk_modulus_in_GPa": null, "shear_modulus_in_GPa": null, "Young's_modulus_in_GPa": null}, "notes_on_the_results": {"notes": ["There are no reliable elastic constants in r²SCANh. A strained cell lies 4.8 meV per atom lower than it would if its stress were linear in the strain, so the stresses give no reliable elastic constants. That can happen where a strain lets an open shell's orbitals or spins settle into another state, or where the crystal is near an instability.", "A linear fit to the stresses all the same gives, in GPa, C₁₁ = 202, C₁₂ = 112, C₁₃ = 100, C₃₃ = 175, C₄₄ = 53.0 (atoms relaxed under strains of about 2%, x along a and y in the plane of a and b, averaged over magnetic domains). Hill's mean of those gives a bulk modulus of 133 GPa and a shear modulus of 47.7 GPa. These numbers may be far off, and don't count as results."]}, "run_times": {"this_calculation": ["r²SCAN relaxation in a fixed cell for the elastic constants, 14 runs (12 atoms, 1,260 k-points, spin-polarised): from 3.7 min to 9.5 min (both of those: 3 steps) on 16 vCPUs, summing to 85 min.", "r²SCANh relaxation in a fixed cell for the elastic constants, 7 runs (12 atoms, 30 k-points, spin-polarised): from 5.2 min (4 steps) to 10 min (5 steps) on 16 vCPUs, summing to 57 min.", "r²SCAN single point for the elastic constants, 23 runs (12 atoms, spin-polarised): from 9 s (30 k-points) to 14 s (40 k-points) on 4 vCPUs (AMD EPYC), summing to 4.5 min.", "r²SCAN single point for the elastic constants, 8 runs (12 atoms, 1,260 k-points, spin-polarised): 1.9 to 8.7 min each on 16 vCPUs, summing to 31 min.", "r²SCANh single point for the elastic constants, 6 runs (12 atoms, 40 k-points, spin-polarised): 4.0 to 8.8 min each on 16 vCPUs, summing to 31 min.", "Together these used 54 vCPU-hours."]}}